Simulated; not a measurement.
{"formula": "Ca3NbO6", "space_group": "R-3", "property": "Bader charges", "method": {"name": "r²SCAN, with Bader's analysis of the density", "program": "our DFT code", "known_error": "In our tests on over 100 crystals, our DFT code's and VASP's mean charges of an element differed by 0.01 e in the median, and by about 0.3 e at most, in perchlorates, where our DFT code's match a calculation with all the electrons."}, "notes": ["A Bader charge is not an oxidation state: in a salt it's usually smaller, and in an alloy it also counts how the atoms share the space.", "Our own script averages the atoms' charges, and gives any maximum of the density on a bond between two like atoms of a non-metal or metalloid to those atoms.", "Electrons between the atoms, as in an electride, count as an atom's unless the density has a maximum there.", "The remaining notes are on the crystal's structure and ground state.", "Without a U, r²SCAN can turn an insulating oxide or halide with moments into a metal.", "r²SCAN can give a metal moments that are too large, or that the real one lacks, and can choose the wrong order."], "caution": "The crystal's structure or ground state is in some doubt; see the notes after the results.", "values": {"mean_charges_e": {"Ca": 1.59, "Nb": 2.87, "O": -1.27}, "mean_basin_volumes_Å3": {"Ca": 12.1, "Nb": 8.9, "O": 16.3}}, "structure": {"cell": {"a": 9.479, "c": 11.047}, "sites": [["Ca", "18f", 0.0399, 0.2688, 0.2055], ["Nb", "3a", 0, 0, 0], ["Nb", "3b", 0, 0, 0.5], ["O", "18f", 0.026, 0.1791, 0.8918], ["O", "18f", 0.0282, 0.1907, 0.4038]], "relaxed_in": "r²SCAN", "starting_structure": "a calculated one from the Alexandria database"}, "ground_state": {"method": "r²SCAN", "program": "our DFT code", "energy_above_hull_meV_per_atom": 99, "magnetic_order": "ferromagnetic", "kind_of_order_is_decided_in_this_method": false}, "notes_on_the_results": {"notes": ["The remaining notes are on the crystal's structure and ground state.", "The magnetic order is undecided, since the lowest states are too close to rank with confidence."]}, "run_times": {"this_property": ["Our DFT code, r²SCAN single point with Bader charges (20 atoms, 432 k-points, spin-polarised): 53 s on 16 vCPUs (AMD EPYC)."]}}